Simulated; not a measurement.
{"formula": "Cr3Ga", "space_group": "Pm-3n", "property": "relaxed structure and ground state", "method": {"name": "BLYP", "program": "dft", "in_general": "The crystal is relaxed with density functional theory in a plane-wave PAW code, using BLYP, a GGA functional, with spin. DFT starts from a learned potential's guess (PET-MAD or PET-OMat) where that lies near the starting structure, and from the starting structure too where the guess goes far. A few collinear magnetic orders are tried wherever a moment survives, and the relaxation keeps the starting symmetry unless such an order lowers it. All this is at 0 K, for perfectly ordered crystals, without zero-point energy, spin–orbit coupling, a Hubbard U or long-range dispersion forces."}, "structure": {"cell": {"a": 4.648}, "sites": [["Cr", "6c", 0.25, 0, 0.5], ["Ga", "2a", 0, 0, 0]], "relaxed_in": "BLYP", "starting_structure": "a measured one from the Crystallography Open Database", "before_relaxation": {"space_group": "Pm-3n", "cell": {"a": 4.652}, "sites": [["Cr", "6c", 0.25, 0, 0.5], ["Ga", "2a", 0, 0, 0]]}}, "values": {"volume_Å3_per_atom": 12.55, "density_g_per_cm3": 7.46, "formation_energy_eV_per_atom": 0.052, "band_gap_eV": 0.0, "magnetic_order": "none"}, "measured": ["Measured at an unlisted temperature: a = 4.652 Å (Girgis, Journal of the Less-Common Metals 65, 1, 1979; COD 1524415). The relaxed volume is 0.3% smaller."], "notes_on_the_results": {"notes": ["Relaxed Cr₃Ga: space group Pm-3n, 8 atoms in the primitive cell, 12.55 Å³ per atom, 7.46 g/cm³", "Neighbours: Cr has 10 Cr (2 at 2.32 and 8 at 2.85 Å) and 4 Ga at 2.60 Å. Ga has 12 Cr at 2.60 Å [icosahedron].", "Formation energy: 0.052 eV per atom, from antiferromagnetic bcc Cr (space group Im-3m) and α-Ga (space group Cmce).", "Magnetism: no moments. No lower state came from starting with parallel or opposed spins.", "Band gap (BLYP): none, so it is a metal. The density of states at the Fermi level, averaged over about 0.1 eV, is 0.78 per eV per atom."]}, "run_times": {"this_calculation": ["BLYP single point, 19 runs: from 7 s (8 atoms, 500 k-points, spin-polarised, light settings) to 67 s (16 atoms, 250 k-points, spin-polarised, light settings) on 4 vCPUs, summing to 7.0 min.", "BLYP single point (16 atoms, 6×6×6 k-mesh, spin-polarised, light settings): 10 s on 16 vCPUs (Intel Xeon).", "BLYP relaxation (8 atoms, 500 k-points, 6 steps): 18 s on 4 vCPUs (Intel Xeon).", "BLYP relaxation, 4 runs (spin-polarised): from 15 s (8 atoms, 500 k-points, 6 steps) to 23 s (16 atoms, 160 k-points, 8 steps) on 16 vCPUs (AMD EPYC), summing to 71 s.", "BLYP single point with band energies, 2 runs (8 atoms, 500 k-points, bands at 85 k-points): 9 to 11 s each on 4 vCPUs (Intel Xeon).", "Together these used 52 vCPU-minutes."]}}